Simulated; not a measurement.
{"formula": "C13H13NO2S", "space_group": "P-1", "property": "relaxed structure and formation energy", "method": {"name": "r²SCAN+rVV10", "program": "dft", "known_error": "On molecular and organic crystals with hydrogen in our tests, none with a Hubbard U, it put 14 formation energies 0.1 eV per atom below their measured enthalpies, and made volumes 5% too small, on average. Its competing phases and elements may have used any of our builds. Put on one zero, their energies agreed within 0.13 meV per atom in nine of ten, but about one magnetic run in fifty ended in another state."}, "notes": ["The hull is built from a list of measured and predicted phases of these elements, in the same method. Most of those were relaxed by a learned potential and then loosely by DFT, which in a few left the potential's cell as it was.", "The formation energy leaves out zero-point energy, which matters with so much hydrogen.", "The cohesive energy is relative to free atoms, and not to free molecules.", "An organic compound can lie far above the hull and still keep, since its bonds change only over high barriers.", "The groups are judged by their atoms' distances, and leave out bonds to metals.", "A label such as C1 counts that element's sites, in the structure's order.", "The formation energy is relative to graphite, H₂ molecules, O₂ molecules, N₂ molecules and orthorhombic S₈.", "Our list of phases has no other structure of this formula, so none was compared.", "In a crystal of molecules, the gap in r²SCAN+rVV10 was typically 35 to 45% narrower than by G₀W₀ in our tests."], "structure": {"cell": {"a": 7.158, "b": 8.218, "c": 10.271, "alpha": 104.56, "beta": 99.14, "gamma": 93.18}, "sites": [["C", "2i", 0.0662, 0.1785, 0.3538], ["C", "2i", 0.1769, 0.7668, 0.971], ["C", "2i", 0.1792, 0.8118, 0.1111], ["C", "2i", 0.193, 0.9136, 0.3924], ["C", "2i", 0.2059, 0.7509, 0.3338], ["C", "2i", 0.1992, 0.0444, 0.3139], ["C", "2i", 0.2154, 0.6042, 0.9099], ["C", "2i", 0.2151, 0.6955, 0.1898], ["C", "2i", 0.2512, 0.4867, 0.9866], ["C", "2i", 0.2506, 0.5319, 0.126], ["C", "2i", 0.2793, 0.3165, 0.7727], ["C", "2i", 0.3179, 0.1884, 0.9661], ["C", "2i", 0.4032, 0.1239, 0.335], ["H", "2i", 0.0812, 0.8776, 0.6705], ["H", "2i", 0.0807, 0.2754, 0.2993], ["H", "2i", 0.1022, 0.2375, 0.4636], ["H", "2i", 0.1439, 0.8576, 0.9127], ["H", "2i", 0.19, 0.9609, 0.5002], ["H", "2i", 0.196, 0.1551, 1.0092], ["H", "2i", 0.2095, 0.6576, 0.3923], ["H", "2i", 0.2764, 0.4415, 0.1861], ["H", "2i", 0.3407, 0.0826, 0.8842], ["H", "2i", 0.41, 0.2205, 0.279], ["H", "2i", 0.4446, 0.2202, 0.0457], ["H", "2i", 0.4529, 0.1829, 0.4438], ["H", "2i", 0.497, 0.0275, 0.3017], ["O", "2i", 0.1311, 0.9685, 0.1675], ["O", "2i", 0.304, 0.1923, 0.6862], ["N", "2i", 0.2836, 0.3301, 0.9086], ["S", "2i", 0.2299, 0.5155, 0.7395]], "relaxed_in": "r²SCAN+rVV10", "before_relaxation": {"source": "a measured one from the Crystallography Open Database", "space_group": "P-1", "cell": {"a": 7.376, "b": 8.395, "c": 10.536, "alpha": 106.13, "beta": 98.16, "gamma": 94.08}, "sites": [["C", "2i", 0.0804, 0.1829, 0.3549], ["C", "2i", 0.1816, 0.7719, 0.9752], ["C", "2i", 0.183, 0.8184, 0.1118], ["C", "2i", 0.2028, 0.9237, 0.3877], ["C", "2i", 0.2087, 0.7649, 0.3289], ["C", "2i", 0.2103, 0.0517, 0.3131], ["C", "2i", 0.2152, 0.6107, 0.9129], ["C", "2i", 0.215, 0.707, 0.1869], ["C", "2i", 0.248, 0.4981, 0.9861], ["C", "2i", 0.2478, 0.5454, 0.1217], ["C", "2i", 0.2748, 0.3288, 0.7748], ["C", "2i", 0.3103, 0.2021, 0.9579], ["C", "2i", 0.4067, 0.1285, 0.331], ["H", "2i", 0.0442, 0.8699, 0.6651], ["H", "2i", 0.0912, 0.2639, 0.3068], ["H", "2i", 0.1126, 0.2374, 0.4494], ["H", "2i", 0.1586, 0.847, 0.9261], ["H", "2i", 0.1938, 0.9579, 0.4782], ["H", "2i", 0.2008, 0.1671, 0.9872], ["H", "2i", 0.2087, 0.6891, 0.3786], ["H", "2i", 0.2695, 0.4696, 0.1703], ["H", "2i", 0.3403, 0.1115, 0.8886], ["H", "2i", 0.4108, 0.2132, 0.286], ["H", "2i", 0.4105, 0.2348, 0.0321], ["H", "2i", 0.4534, 0.1774, 0.4248], ["H", "2i", 0.4809, 0.0437, 0.2938], ["O", "2i", 0.141, 0.9748, 0.17], ["O", "2i", 0.3, 0.2061, 0.6881], ["N", "2i", 0.2791, 0.342, 0.9063], ["S", "2i", 0.2282, 0.5218, 0.7448]]}}, "values": {"formation_energy_eV_per_atom": -0.16, "energy_above_hull_meV_per_atom": 177, "cohesive_energy_eV_per_atom": 4.97, "band_gap_eV": 2.86, "gap_is_direct": true, "least_direct_gap_eV": 2.86, "density_g_per_cm3": 1.43, "volume_Å3_per_atom": 9.57, "magnetic_order": "none", "covalent_groups_of_non_metals_per_formula_unit": {"C13H13NO2S": 1}, "dimensions_of_bonding": 0, "is_polar": false, "nearest_neighbours_Å": {"C–H": 1.08, "C–O": 1.22, "C–C": 1.34, "C–N": 1.37, "C–S": 1.74}, "neighbours": {"C1 and C13": "3 H at 1.09 Å and 1 C at 1.52 to 1.53 Å", "C2, C5 and C10": "1 H at 1.08 to 1.09 Å and 2 C at 1.34 to 1.45 Å (C–C–C 118 to 120°)", "C3": "1 O at 1.36 Å and 2 C at 1.39 and 1.41 Å", "C4": "1 H at 1.08 Å and 2 C at 1.34 and 1.50 Å (C–C–C 121°)", "C6": "1 O at 1.47 Å and 3 C (1 at 1.50, 1 at 1.52 and 1 at 1.53 Å)", "C7": "2 C at 1.39 and 1.40 Å (121° apart) and 1 S at 1.74 Å", "C8": "3 C (1 at 1.40, 1 at 1.41 and 1 at 1.45 Å)", "C9": "2 C at 1.39 and 1.40 Å and 1 N at 1.39 Å", "C11": "1 O at 1.22 Å, 1 N at 1.37 Å (O–C–N 127°) and 1 S at 1.80 Å", "C12": "3 H at 1.09 Å and 1 N at 1.45 Å", "H1, H2, H3, H4, H5, H6, H7, H8, H9, H10, H11, H12 and H13": "1 C at 1.08 to 1.09 Å", "O1": "2 C at 1.36 and 1.47 Å (118° apart)", "O2": "1 C at 1.22 Å", "N": "3 C (1 at 1.37, 1 at 1.39 and 1 at 1.45 Å)", "S": "2 C at 1.74 and 1.80 Å (92° apart)"}, "lowest_mixture_of_other_formulas": [{"formula": "C", "share_of_atoms": 0.392}, {"formula": "CH4", "space_group": "I-43m", "share_of_atoms": 0.208, "formation_energy_eV_per_atom": -0.258, "structure_is_from": "the Materials Project"}, {"formula": "H2O", "space_group": "R-3", "share_of_atoms": 0.2, "formation_energy_eV_per_atom": -1.067, "structure_is_from": "the Materials Project"}, {"formula": "(NH4)2S", "space_group": "Fm-3m", "share_of_atoms": 0.138, "formation_energy_eV_per_atom": -0.377, "structure_is_from": "OQMD"}, {"formula": "(NH4)2S5", "space_group": "P2_1/c", "share_of_atoms": 0.062, "formation_energy_eV_per_atom": -0.3, "structure_is_from": "the Materials Project"}], "energy_above_that_mixture_meV_per_atom": 177}, "measured": ["Measured at 298 K: a = 7.376 Å, b = 8.395 Å, c = 10.536 Å, α = 106.13°, β = 98.16° and γ = 94.08° (Tang et al., Acta Crystallographica E, 2008; COD 2218284). The relaxed volume is 6.8% smaller. In the measured cell, the relaxed fractional coordinates put every atom but H within 0.17 Å of its measured place, and every H within 0.34 Å. A measured place of H is often rough, above all where it was found with X-rays, which hardly see H and put it too near the atom that it is bonded to."], "notes_on_the_results": {"notes": ["DFT reaches this structure both by itself and after a learned potential has taken the relaxation's first steps. No distortion of lower symmetry was looked for, except any that an order of spins or orbitals brings, so the crystal may be unstable against one.", "Its volume ends 7% smaller than in the measured structure from which it began. The calculation leaves out thermal and zero-point expansion.", "The strongest bonds, judged by their lengths, form separate C₁₃H₁₃O₂NS groups, and the shortest contact between those is H–H at 2.26 Å. Between atoms other than H it is C–O at 3.25 Å.", "No moments survive from a start with parallel spins.", "The band gap is direct, at the zone-boundary point k = (0, 0, 0.5). The conduction bands are as low at the zone-boundary point k = (0, 0.5, 0), to within 0.01 eV. Here k is in the reciprocal axes of the conventional cell."]}, "run_times": {"relaxation_and_ground_state": ["The learned potential PET-MAD, first guess at the structure, which DFT may not use (60 atoms): 31 s on 4 vCPUs (Intel Xeon).", "r²SCAN+rVV10 single point, 2 runs (60 atoms, 18 k-points, spin-polarised): 21 to 27 s each on 16 vCPUs (Intel Xeon).", "r²SCAN+rVV10 relaxation, 5 runs (60 atoms): from 12 s (18 k-points, 2 steps) to 61 s (18 k-points, 17 steps) on 16 vCPUs (Intel Xeon), summing to 2.8 min.", "r²SCAN+rVV10 single point with band energies, 2 runs (60 atoms, 18 k-points): 22 s (bands at 46 k-points) and 84 s (bands at 79 k-points) on 16 vCPUs.", "Together these used 88 vCPU-minutes."]}}